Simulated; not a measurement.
{"title": "Co-reactant's ligand exchange, on α-cristobalite SiO₂(101) with 4.9 single silanols per nm²: first Mn(EtCp)₂ binds at O–H and loses EtCp as EtCpH; and in this step H₂O replaces the grafted group's EtCp with OH, releasing EtCpH, helped by one H₂O from the gas, which passes the proton on", "sort": "co-reactant's ligand exchange", "process": "Steps of this sort occur in a co-reactant's half-cycle of atomic layer deposition. These molecules and this surface are one of many combinations that were calculated for comparison, and need not be a working process.", "equation": "O–Mn(EtCp)* + H₂O + H₂O → O–Mn(OH)* + EtCpH + H₂O", "notation": "A star marks what is bound to the surface. The atoms before a grafted atom count the surface's hydrogens that its ligands have taken, and it may be bonded to more. EtCp is ethylcyclopentadienyl. Energies from the gas include the helping molecule's own adsorption.", "surface": "α-cristobalite SiO₂(101) with 4.9 single silanols per nm², carrying the product of O–H* + Mn(EtCp)₂ → O–Mn(EtCp)* + EtCpH. Its Mn atom is bonded to one O and one OH of the face's own", "molecules": ["Mn(EtCp)₂, bis(ethylcyclopentadienyl)manganese", "H₂O, water", "EtCpH, 1-ethylcyclopentadiene"], "series": [{"series": "on α-cristobalite SiO₂(101) with 4.9 single silanols per nm²: first M(EtCp)₂ binds at O–H and loses EtCp as EtCpH; and in this step H₂O replaces the grafted group's EtCp with OH, releasing EtCpH, helped by one H₂O from the gas, which passes the proton on", "what_changes": "the central atom M", "here": "Mn"}, {"series": "on α-cristobalite SiO₂(101) with 4.9 single silanols per nm²: first MnL₂ binds at O–H and loses L as HL; and in this step H₂O replaces the grafted group's L with OH, releasing HL, helped by one H₂O from the gas, which passes the proton on", "what_changes": "the ligand L", "here": "EtCp"}, {"series": "on α-cristobalite SiO₂(101) with 4.9 single silanols per nm²: first Mn(EtCp)₂ binds at O–H and loses EtCp as EtCpH; and in this step H₂O replaces the grafted group's EtCp with OH, releasing EtCpH, with or without a helper, whose own adsorption counts in energies from the gas", "what_changes": "the helping molecule", "here": "one H₂O from the gas, which passes the proton on"}], "method": {"slab": "The slab was cut from the bulk crystal, with two sheets of tetrahedra. Its lowest layers are held at the bulk's places, and their cut bonds are capped with H. Its top was annealed with the learned potential PET-MAD-S 1.6, and r²SCAN+rVV10 then chose among several forms. The cell has r²SCAN+rVV10's own lattice constants. For this record DFT relaxed all but the 40 held atoms of the slab's 128 (MnSi₃₂C₇H₂₄O₆₄), in a periodic cell of 12.86 by 12.86 Å at 99° (1.63 nm²) that is 25 Å high.", "dft": "Plane-wave PAW DFT in our DFT code, with a cutoff of 540 eV (around which the plane waves fade out), the Γ point alone, Gaussian smearing of 0.01 eV and a dipole correction. Each gas is one molecule in a box, at the same cutoff. Structures were converged on r²SCAN+rVV10's own forces, to 0.03 eV/Å unless a doubt says otherwise, by our optimiser, in which a learned potential only chooses the next point. Each energy is then a single point with a search for lower electronic states, magnetic ones included. The values in HSE06-D3(BJ), rev-vdW-DF2, RPBE and ωB97M-V are such single points on r²SCAN+rVV10's structures, and not those methods' own minima or saddles. RPBE has no dispersion term, so can put a state that dispersion binds, as it does a large adsorbed molecule, far too high.", "search": "Paths were searched with the potential PET-MAD (PET-MAD-S 1.6, learned from r²SCAN without spin), with D3(BJ) added. From 2 choices of reacting atoms it relaxed 199 poses with the bonds half made, tried to climb from 11 of them to saddles, and drove the bonds from 20 other starts, and found 13 paths, repeats included. A second learned potential made 136 further searches for saddles and relaxed 200 poses of the adsorbed gas. The path that is given began as the second potential's proposal. 8 of the lowest paths were then tried in DFT. The record gives one that runs downhill from the gas if there is one, and otherwise the lowest, preferring those without side reactions. Each saddle has a negative curvature in DFT, and was followed down on both sides. A lower path, or another reaction altogether, may exist. Any barrier between the gas and the path's start wasn't searched for in DFT.", "zero_point_terms": "They are harmonic, from the vibrations of 20 atoms at and around the reacting bonds, with all the others held. Each is for r²SCAN+rVV10's own states, and needn't suit a method whose value is between others. None is given for a value whose free molecule isn't wholly among those atoms.", "warnings": "The optimiser's points go through the program's interface for dynamics, which can warn of a trajectory's energy whenever the search jumps to an unrelated structure. A real change of electronic state at a given structure shows against its single point, and is then listed as a doubt."}, "known_errors": ["This sort of step missed our check against measurements. Against 4 measured apparent activation energies, of silanes with silica's OH and of water with Al–CH₃, with zero-point terms added, r²SCAN+rVV10 was off by 0.27 eV on average (31% of their mean size), and too low in 2. On the same structures the error was 0.26 eV (30%) in HSE06-D3(BJ), 0.28 eV (33%) in rev-vdW-DF2, 0.48 eV (56%) in RPBE. Of 5 differences over 0.3 eV between those cases, r²SCAN+rVV10 had the right sign in 3, and was off by 0.45 eV (55%) on average. One reference was measured in supercritical CO₂, and one is our slope through two measured rates. No barrier of a metal precursor, or on a nitride, was checked. As a rough test of energies, one molecule's ligand exchanges in r²SCAN+rVV10 released this share of a whole cycle's measured heat, which includes the film's condensation: 72% for Al₂O₃.", "In 97 random steps of this kind, searched with one potential, a second search with twice the tries found a path more than 0.1 eV lower, or one with no barrier, in 16, where barriers averaged 0.9 eV. Three slower ones hadn't ended, and neither search can find a mechanism that wasn't among its routes.", "On our structures, mostly of non-metals, VASP's single points repeated 133 of r²SCAN+rVV10's barriers to 0.008 eV on average (1% of their mean size), and 159 reaction energies to 0.012 eV (1%). A finer k-mesh moved such values by under 0.01 eV on average (under 1%), and by 0.17 eV at most.", "Energies are electronic ones, extrapolated to no smearing, with no zero-point, thermal or entropy terms and no spin–orbit coupling. They hold for this slab and coverage, and the slab's size wasn't varied for this case."], "reacting_bonds": {"site_and_mechanism": "at the grafted Mn, with H₂O passing the proton on", "bonds_to_form": ["H130–O132", "H133–C113", "Mn112–O129"], "bonds_to_break": ["O132–H133", "O129–H130"], "bonds_free_to_break_or_stay": ["Mn112–C113", "Mn112–C114", "Mn112–C117", "Mn112–C118", "Mn112–C119"]}, "outcome": "One saddle was found on the path. The path's largest rise is from the adsorbed complex to the products apart.", "values": [{"quantity": "barrier", "definition": "The energy of the saddle less that of the adsorbed complex. The path itself starts 0.28 eV above the latter, and no barrier between those two was calculated.", "eV": {"r²SCAN+rVV10": 1.02, "HSE06-D3(BJ)": 1.15, "rev-vdW-DF2": 0.93, "RPBE": 0.98, "ωB97M-V": 1.33}, "agreement": "The slab's 4 methods with dispersion span 0.40 eV, or 39% of r²SCAN+rVV10's value.", "zero_point_term_to_add_eV": {"r²SCAN+rVV10": -0.12}}, {"quantity": "saddle's energy from the gas", "definition": "The energy of the saddle less that of the reactants apart. It's negative where the saddle lies below the gas's level.", "eV": {"r²SCAN+rVV10": -0.77, "HSE06-D3(BJ)": -0.52, "rev-vdW-DF2": -0.63, "RPBE": 0.26, "ωB97M-V": -0.35}, "agreement": "The slab's 4 methods with dispersion agree on the sign, and span 0.42 eV, or 55% of r²SCAN+rVV10's value. RPBE, without dispersion, has the opposite sign to r²SCAN+rVV10.", "zero_point_term_to_add_eV": {"r²SCAN+rVV10": 0.07}}, {"quantity": "reverse barrier", "definition": "The energy of the saddle less that of the path's end.", "eV": {"r²SCAN+rVV10": 0.9, "HSE06-D3(BJ)": 0.98, "rev-vdW-DF2": 0.89, "RPBE": 0.88, "ωB97M-V": 1.11}, "agreement": "The slab's 4 methods with dispersion span 0.22 eV, or 24% of r²SCAN+rVV10's value.", "zero_point_term_to_add_eV": {"r²SCAN+rVV10": -0.13}}, {"quantity": "largest rise", "definition": "Each method's own largest rise from one state to a later one, between the reactants and the products, among the states that it calculated. In r²SCAN+rVV10 it's from the adsorbed complex to the products apart.", "eV": {"r²SCAN+rVV10": 2.01, "HSE06-D3(BJ)": 1.99, "rev-vdW-DF2": 1.74, "RPBE": 0.98, "ωB97M-V": 1.99}, "agreement": "The slab's 4 methods with dispersion span 0.27 eV, or 13% of r²SCAN+rVV10's value."}, {"quantity": "adsorption energy", "definition": "The energy of the adsorbed complex less that of the reactants apart. It's negative where the gas binds, before it reacts. Only places near the reacting sites were searched.", "eV": {"r²SCAN+rVV10": -1.79, "HSE06-D3(BJ)": -1.67, "rev-vdW-DF2": -1.56, "RPBE": -0.72, "ωB97M-V": -1.68}, "agreement": "The slab's 4 methods with dispersion agree on the sign, and span 0.23 eV, or 13% of r²SCAN+rVV10's value. RPBE, without dispersion, has the same sign as r²SCAN+rVV10.", "zero_point_term_to_add_eV": {"r²SCAN+rVV10": 0.19}}, {"quantity": "reaction energy", "definition": "The energy of the products apart less that of the reactants apart. It's negative where the step releases energy. The surface after was relaxed from this path's end, and may not be in its lowest form.", "eV": {"r²SCAN+rVV10": 0.23, "HSE06-D3(BJ)": 0.32, "rev-vdW-DF2": 0.18, "RPBE": -0.24, "ωB97M-V": 0.31}, "agreement": "The slab's 4 methods with dispersion agree on the sign, and span 0.14 eV, or 61% of r²SCAN+rVV10's value. RPBE, without dispersion, has the opposite sign to r²SCAN+rVV10."}, {"quantity": "reaction energy to the lowest product found", "definition": "The same equation's energy, to the lowest product found, which DFT relaxed from a like state that this or another case had reached on the same face. This case's series take this value. In it Mn112 is bonded to O98, O129 and O105; O129 is bonded to H131 and Mn112.", "eV": {"r²SCAN+rVV10": 0.1, "HSE06-D3(BJ)": 0.19, "rev-vdW-DF2": 0.06, "RPBE": -0.36, "ωB97M-V": 0.2}, "agreement": "The slab's 4 methods with dispersion agree on the sign, and span 0.14 eV. RPBE, without dispersion, has the opposite sign to r²SCAN+rVV10."}, {"quantity": "reaction energy before anything leaves", "definition": "The energy of the path's end less that of the reactants apart.", "eV": {"r²SCAN+rVV10": -1.67, "HSE06-D3(BJ)": -1.5, "rev-vdW-DF2": -1.52, "RPBE": -0.61, "ωB97M-V": -1.47}, "agreement": "The slab's 4 methods with dispersion agree on the sign, and span 0.20 eV, or 12% of r²SCAN+rVV10's value. RPBE, without dispersion, has the same sign as r²SCAN+rVV10.", "zero_point_term_to_add_eV": {"r²SCAN+rVV10": 0.2}}, {"quantity": "desorption energy of what leaves", "definition": "The energy of the products apart less that of the path's end. It includes the surface's relaxation afterwards, and no barrier to it was searched for.", "eV": {"r²SCAN+rVV10": 1.9, "HSE06-D3(BJ)": 1.82, "rev-vdW-DF2": 1.7, "RPBE": 0.37, "ωB97M-V": 1.78}, "agreement": "The slab's 4 methods with dispersion agree on the sign, and span 0.20 eV, or 11% of r²SCAN+rVV10's value. RPBE, without dispersion, has the same sign as r²SCAN+rVV10."}], "rate_constants": {"about": "log₁₀ of rates in s⁻¹ over one saddle at one site, by harmonic transition-state theory. Each takes its method's energies, and r²SCAN+rVV10's quantum vibrations of the atoms that the zero-point terms cover, with those under 50 cm⁻¹ raised to that. The spread is that of the methods with dispersion. It isn't the whole error, since tunnelling, other paths, anharmonic motion and the other atoms' entropy are left out. None is given where a barrier is too low for the theory, or from a molecule that the method binds by under 3kT. They haven't been checked against measurements, and aren't rates of growth or etching.", "tables": [{"of": "From the adsorbed complex over the saddle. The molecule can desorb instead, so this doesn't rank gases by how readily they react. The products lie above this saddle, so the whole step can be far slower.", "rates": [{"celsius": 100, "log10_per_second": {"r²SCAN+rVV10": 0.1, "HSE06-D3(BJ)": -1.7, "rev-vdW-DF2": 1.3, "RPBE": 0.6, "ωB97M-V": -4.1}, "spread_in_decades": 5.4}, {"celsius": 200, "log10_per_second": {"r²SCAN+rVV10": 2.6, "HSE06-D3(BJ)": 1.2, "rev-vdW-DF2": 3.6, "RPBE": 3.0, "ωB97M-V": -0.7}, "spread_in_decades": 4.3}, {"celsius": 300, "log10_per_second": {"r²SCAN+rVV10": 4.3, "HSE06-D3(BJ)": 3.1, "rev-vdW-DF2": 5.1, "RPBE": 4.6, "ωB97M-V": 1.5}, "spread_in_decades": 3.6}, {"celsius": 400, "log10_per_second": {"r²SCAN+rVV10": 5.4, "HSE06-D3(BJ)": 4.4, "rev-vdW-DF2": 6.1, "RPBE": 5.7, "ωB97M-V": 3.1}, "spread_in_decades": 3.0}]}, {"of": "Backwards from the path's end over the saddle. The molecule can desorb instead, so this doesn't rank gases by how readily they react.", "rates": [{"celsius": 100, "log10_per_second": {"r²SCAN+rVV10": 1.8, "HSE06-D3(BJ)": 0.8, "rev-vdW-DF2": 1.9, "RPBE": 2.1, "ωB97M-V": -1.0}, "spread_in_decades": 2.9}, {"celsius": 200, "log10_per_second": {"r²SCAN+rVV10": 4.0, "HSE06-D3(BJ)": 3.2, "rev-vdW-DF2": 4.1, "RPBE": 4.2, "ωB97M-V": 1.7}, "spread_in_decades": 2.4}, {"celsius": 300, "log10_per_second": {"r²SCAN+rVV10": 5.4, "HSE06-D3(BJ)": 4.7, "rev-vdW-DF2": 5.5, "RPBE": 5.6, "ωB97M-V": 3.6}, "spread_in_decades": 1.9}, {"celsius": 400, "log10_per_second": {"r²SCAN+rVV10": 6.4, "HSE06-D3(BJ)": 5.8, "rev-vdW-DF2": 6.5, "RPBE": 6.6, "ωB97M-V": 4.8}, "spread_in_decades": 1.7}]}]}, "states": {"about": "All of these are r²SCAN+rVV10's, unless a key names another method. An atom's number is its place in the cell, and a bonded neighbour is any atom within about 1.3 times the sum of the covalent radii, which at a saddle can be a mere contact. Energies count from the surface before the step, with any arriving gas far away. An imaginary wavenumber is from DFT's curvature along a direction that the optimiser's model gave, so its size is a lower limit. Stiff vibrations are the harmonic ones above 1300 cm⁻¹, of the atoms around the reacting bonds alone. Atoms' moments are Hirshfeld's. A slab's gap and edges are those of the whole thin slab at its k-points, surface states and underside included, so they aren't the material's own. Where a molecule has no bound empty level, its LUMO is a state of its box. The dipole is the whole cell's, and is positive where its positive end is on top.", "in_order": [{"state": "the surface before the step", "is": "a minimum", "lengths_Å": {"Mn112–C113": 2.4, "Mn112–C114": 2.42, "Mn112–C117": 2.33, "Mn112–C118": 2.29, "Mn112–C119": 2.32}, "bonded_neighbours_Å": {"Mn112": "O98 1.93, C118 2.29, C119 2.32, C117 2.33, C113 2.40, C114 2.42", "C113": "H120 1.08, C114 1.42, C119 1.42, Mn112 2.40", "C114": "C113 1.42, C117 1.42, C115 1.50, Mn112 2.42", "C117": "H126 1.08, C118 1.42, C114 1.42, Mn112 2.33", "C118": "H127 1.08, C119 1.42, C117 1.42, Mn112 2.29", "C119": "H128 1.08, C118 1.42, C113 1.42, Mn112 2.32"}, "bader_charges_e": {"Mn112": 1.37, "C113": -0.15, "C114": -0.11, "C117": -0.18, "C118": -0.18, "C119": -0.18}, "moments_muB": {"cell": 5.0, "Mn112": 4.51}, "gap_eV": {"r²SCAN+rVV10": 2.3, "HSE06-D3(BJ)": 3.66}, "band_edges_from_the_vacuum_eV": {"r²SCAN+rVV10": {"highest_filled": -4.6, "lowest_empty": -2.29}, "HSE06-D3(BJ)": {"highest_filled": -5.31, "lowest_empty": -1.65}}, "dipole_e_Å": 0.0}, {"state": "the first arriving gas", "is": "a molecule of H₂O", "lengths_Å": {"O129–H130": 0.96}, "stiff_vibrations_per_cm": [1642, 3811, 3913], "bonded_neighbours_Å": {"O129": "H130 0.96, H131 0.96", "H130": "O129 0.96"}, "bader_charges_e": {"O129": -1.13, "H130": 0.57}, "homo_lumo_gap_eV": {"r²SCAN+rVV10": 7.22, "HSE06-D3(BJ)": 7.97}}, {"state": "the second arriving gas", "is": "a molecule of H₂O", "lengths_Å": {"O132–H133": 0.96}, "stiff_vibrations_per_cm": [1642, 3811, 3913], "bonded_neighbours_Å": {"O132": "H133 0.96, H134 0.96", "H133": "O132 0.96"}, "bader_charges_e": {"O132": -1.13, "H133": 0.57}, "homo_lumo_gap_eV": {"r²SCAN+rVV10": 7.22, "HSE06-D3(BJ)": 7.97}}, {"state": "the adsorbed complex", "is": "a minimum off the path, the lowest that was found with the gas whole, which may lie at another site", "energy_eV": -1.79, "lengths_Å": {"H130–O132": 4.02, "O132–H133": 1.01, "O129–H130": 0.96, "O129–Mn112": 2.17, "H133–O98": 1.61}, "bonded_neighbours_Å": {"O98": "Si74 1.59, Mn112 2.01", "Mn112": "O98 2.01, O129 2.17, O104 2.31, C117 2.31, C118 2.36, C114 2.46", "O129": "H130 0.96, H131 0.99, Mn112 2.17", "H130": "O129 0.96", "O132": "H134 0.96, H133 1.01", "H133": "O132 1.01"}, "bader_charges_e": {"O98": -1.58, "Mn112": 1.44, "O129": -1.24, "H130": 0.59, "O132": -1.24, "H133": 0.65, "sum over the atoms from the gas": 0.01}, "moments_muB": {"cell": 5.0, "Mn112": 4.49}, "gap_eV": {"r²SCAN+rVV10": 2.6, "HSE06-D3(BJ)": 3.62}, "dipole_e_Å": 0.14}, {"state": "the path's start", "is": "a minimum", "energy_eV": -1.51, "lengths_Å": {"H130–O132": 1.74, "H133–C113": 3.8, "Mn112–O129": 2.27, "O132–H133": 0.96, "O129–H130": 0.99, "Mn112–C113": 2.52, "Mn112–C114": 2.52, "Mn112–C117": 2.37, "Mn112–C118": 2.3, "Mn112–C119": 2.4}}, {"state": "the saddle", "is": "a saddle", "energy_eV": -0.77, "lengths_Å": {"H130–O132": 1.01, "H133–C113": 1.43, "Mn112–O129": 2.02, "O132–H133": 1.23, "O129–H130": 1.64, "Mn112–C113": 3.13, "Mn112–C114": 2.88, "Mn112–C117": 2.33, "Mn112–C118": 2.34, "Mn112–C119": 2.87}, "angles_deg": {"H133–O132–H130": 99, "O129–H130–O132": 154, "O132–H133–C113": 176, "Mn112–C113–H133": 62, "H130–O129–Mn112": 89, "C113–Mn112–O129": 92, "C114–Mn112–O129": 118, "C117–Mn112–O129": 134, "C118–Mn112–O129": 103, "C119–Mn112–O129": 83}, "imaginary_wavenumber_per_cm": 943, "bonded_neighbours_Å": {"Mn112": "O98 1.99, O129 2.02, O104 2.20, C117 2.33, C118 2.34", "C113": "H120 1.09, C119 1.44, C114 1.44", "C114": "C117 1.40, C113 1.44, C115 1.49", "C117": "H126 1.08, C114 1.40, C118 1.45, Mn112 2.33", "C118": "H127 1.08, C119 1.39, C117 1.45, Mn112 2.34", "C119": "H128 1.08, C118 1.39, C113 1.44", "O129": "H131 0.96, Mn112 2.02", "H130": "O132 1.01", "O132": "H134 1.00, H130 1.01, H133 1.23", "H133": "O132 1.23"}, "bader_charges_e": {"Mn112": 1.46, "C113": -0.22, "C114": -0.04, "C117": -0.21, "C118": -0.19, "C119": -0.07, "O129": -1.27, "H130": 0.64, "O132": -1.19, "H133": 0.46}, "moments_muB": {"cell": 5.0, "Mn112": 4.5}, "gap_eV": {"r²SCAN+rVV10": 3.17, "HSE06-D3(BJ)": 4.24}, "dipole_e_Å": 0.23}, {"state": "the path's end", "is": "a minimum", "energy_eV": -1.67, "lengths_Å": {"H130–O132": 0.98, "H133–C113": 1.1, "Mn112–O129": 1.93, "O132–H133": 2.73, "O129–H130": 2.95, "Mn112–C113": 3.06, "Mn112–C114": 3.63, "Mn112–C117": 3.43, "Mn112–C118": 2.67, "Mn112–C119": 2.32}, "bonded_neighbours_Å": {"Mn112": "O129 1.93, O98 1.95, O104 2.23, C119 2.32", "C113": "H133 1.10, H120 1.10, C114 1.50, C119 1.51", "C114": "C117 1.36, C115 1.49, C113 1.50", "C117": "H126 1.08, C114 1.36, C118 1.44", "C118": "H127 1.08, C119 1.37, C117 1.44", "C119": "H128 1.08, C118 1.37, C113 1.51, Mn112 2.32", "O129": "H131 0.96, Mn112 1.93", "H130": "O132 0.98", "O132": "H134 0.97, H130 0.98", "H133": "C113 1.10"}, "bader_charges_e": {"Mn112": 1.48, "C113": 0.0, "C114": -0.02, "C117": -0.03, "C118": -0.08, "C119": -0.19, "O129": -1.27, "H130": 0.62, "O132": -1.23, "H133": 0.07}, "moments_muB": {"cell": 5.0, "Mn112": 4.5}, "gap_eV": {"r²SCAN+rVV10": 2.46, "HSE06-D3(BJ)": 3.72}, "dipole_e_Å": 0.37}, {"state": "the surface after the step", "is": "a minimum", "lengths_Å": {"Mn112–O129": 1.88}, "stiff_vibrations_per_cm": [3881], "bonded_neighbours_Å": {"Mn112": "O98 1.88, O129 1.88, O104 2.32", "O129": "H131 0.96, Mn112 1.88"}, "bader_charges_e": {"Mn112": 1.48, "O129": -1.27}, "moments_muB": {"cell": 5.0, "Mn112": 4.62}, "gap_eV": {"r²SCAN+rVV10": 3.58, "HSE06-D3(BJ)": 5.14}, "band_edges_from_the_vacuum_eV": {"r²SCAN+rVV10": {"highest_filled": -5.8, "lowest_empty": -2.23}, "HSE06-D3(BJ)": {"highest_filled": -6.88, "lowest_empty": -1.73}}, "dipole_e_Å": 0.01}, {"state": "the first leaving gas", "is": "a molecule of C₇H₁₀", "lengths_Å": {"H133–C113": 1.1}, "bonded_neighbours_Å": {"C113": "H120 1.10, H133 1.10, C119 1.50, C114 1.50", "C114": "C117 1.35, C115 1.49, C113 1.50", "C117": "H126 1.08, C114 1.35, C118 1.46", "C118": "H127 1.08, C119 1.35, C117 1.46", "C119": "H128 1.08, C118 1.35, C113 1.50", "H133": "C113 1.10"}, "bader_charges_e": {"C113": 0.01, "C114": -0.04, "C117": -0.05, "C118": -0.04, "C119": -0.05, "H133": 0.02}, "homo_lumo_gap_eV": {"r²SCAN+rVV10": 3.97, "HSE06-D3(BJ)": 4.78}}, {"state": "the second leaving gas", "is": "a molecule of H₂O", "lengths_Å": {"H130–O132": 0.96}, "stiff_vibrations_per_cm": [1641, 3811, 3912], "bonded_neighbours_Å": {"H130": "O132 0.96", "O132": "H130 0.96, H134 0.96"}, "bader_charges_e": {"H130": 0.57, "O132": -1.13}, "homo_lumo_gap_eV": {"r²SCAN+rVV10": 7.22, "HSE06-D3(BJ)": 7.97}}]}, "structures": {"about": "Positions in Å of the reacting groups and the atoms that hold them, with the vacuum along +z. The slab is periodic in its plane, so two bonded atoms may be printed a cell apart. The minima and saddles are r²SCAN+rVV10's.", "the path's start": "O98 1.29 11.27 13.84; O104 4.70 11.58 14.19; Mn112 2.65 10.95 15.24; C113 1.84 10.04 17.44; C114 1.68 8.99 16.50; C115 0.42 8.25 16.17; C116 -0.78 9.12 15.81; C117 2.96 8.72 15.96; C118 3.91 9.57 16.59; C119 3.21 10.39 17.51; H120 1.05 10.48 18.04; H121 0.64 7.56 15.34; H122 0.16 7.61 17.02; H123 -0.57 9.71 14.91; H124 -1.03 9.79 16.63; H125 -1.66 8.51 15.60; H126 3.18 7.95 15.23; H127 4.98 9.53 16.45; H128 3.66 11.12 18.17; O129 2.04 13.00 16.02; H130 1.05 12.94 15.97; H131 2.26 13.14 16.94; O132 -0.51 12.57 15.27; H133 -1.00 11.86 15.70; H134 0.03 12.10 14.58", "the saddle": "O98 1.31 11.25 13.88; O104 4.77 11.49 14.14; Mn112 2.82 11.48 15.16; C113 1.26 10.23 17.56; C114 1.67 9.26 16.58; C115 0.82 8.18 16.00; C116 -0.55 8.65 15.50; C117 3.03 9.47 16.31; C118 3.50 10.53 17.18; C119 2.43 10.96 17.96; H120 0.40 10.08 18.21; H121 1.35 7.69 15.18; H122 0.67 7.41 16.76; H123 -0.46 9.34 14.67; H124 -1.11 9.15 16.30; H125 -1.15 7.80 15.17; H126 3.63 8.85 15.66; H127 4.53 10.86 17.27; H128 2.46 11.74 18.70; O129 2.26 13.35 15.70; H130 0.78 12.75 16.07; H131 2.72 13.80 16.41; O132 0.05 12.05 16.04; H133 0.57 11.18 16.74; H134 0.19 11.69 15.12", "the path's end": "O98 1.29 11.27 13.89; O104 4.76 11.42 14.10; Mn112 2.77 11.84 15.02; C113 1.23 10.23 17.12; C114 1.17 8.90 16.43; C115 -0.08 8.13 16.25; C116 -1.05 8.78 15.26; C117 2.42 8.58 16.00; C118 3.34 9.62 16.38; C119 2.67 10.64 17.00; H120 0.96 10.13 18.18; H121 0.16 7.12 15.91; H122 -0.58 8.02 17.22; H123 -0.62 8.83 14.27; H124 -1.32 9.79 15.56; H125 -1.98 8.20 15.20; H126 2.69 7.68 15.46; H127 4.42 9.57 16.24; H128 3.12 11.45 17.57; O129 2.97 13.69 15.55; H130 0.06 13.75 15.05; H131 3.80 14.10 15.79; O132 -0.55 13.00 15.24; H133 0.51 10.95 16.71; H134 -0.18 12.30 14.67"}, "run_times": ["search for the lowest product with the learned potential PET-MAD and D3(BJ), 2 runs (134 to 145 atoms): 411 to 734 s each on 16 vCPUs (AMD EPYC, Intel Xeon).", "first guesses at the step's saddles with the learned potential PET-MAD and D3(BJ), 2 runs (134 to 145 atoms): 543 to 746 s each on 16 vCPUs (AMD EPYC).", "relaxations with a learned potential, and not DFT, 3 runs (114 to 134 atoms): 26 to 51 s each on one shared H100.", "checks of the proposed structures with the learned potential PET-MAD and D3(BJ), 3 runs (134 to 145 atoms): 119 to 1,422 s each on 8 vCPUs (AMD EPYC, Intel Xeon).", "r²SCAN+rVV10 relaxation in our DFT code, with the learned potential PET-MAD choosing the steps, 26 runs (112 to 134 atoms): 32 to 1,561 s each on 16 vCPUs (AMD EPYC, Intel Xeon).", "r²SCAN+rVV10 single point in our DFT code, with a search for lower electronic states, 29 runs (112 to 134 atoms): 43 to 417 s each on 16 vCPUs (AMD EPYC, AMD EPYC 9755, Intel Xeon, Intel Xeon 6975P-C).", "r²SCAN+rVV10 relaxation of a molecule in our DFT code, with the learned potential PET-MAD choosing the steps (33 atoms): 905 s on 16 vCPUs (Intel Xeon).", "r²SCAN+rVV10 single point of a molecule in our DFT code, with a search for lower electronic states (33 atoms): 96 s on 16 vCPUs (AMD EPYC 9R45).", "search for the step's paths with the learned potential PET-MAD and D3(BJ) (134 atoms): 5,070 s on 16 vCPUs (Intel Xeon).", "searches for saddles and their ends with a learned potential, and not DFT, 3 runs (134 atoms): 18 to 452 s each on one shared H100.", "turning groups about their bonds, with no energies: 4 s on 4 vCPUs (AMD EPYC).", "r²SCAN+rVV10 relaxation of a molecule in our DFT code, with the learned potential PET-MAD choosing the steps, 4 runs (3 to 17 atoms): 12 to 127 s each on 8 vCPUs (AMD EPYC, Intel Xeon).", "r²SCAN+rVV10 single point of a molecule in our DFT code, with a search for lower electronic states, 4 runs (3 to 17 atoms): 15 to 191 s each on 8 vCPUs (AMD EPYC, Intel Xeon).", "r²SCAN+rVV10 search for saddles and their ends in our DFT code, with the learned potential PET-MAD choosing the steps (134 atoms): 3,773 s on 16 vCPUs (AMD EPYC).", "rev-vdW-DF2 single point in our DFT code, with a search for lower electronic states, 2 runs (114 to 128 atoms): 52 to 194 s each on 16 vCPUs (AMD EPYC, Intel Xeon).", "RPBE single point in our DFT code, with a search for lower electronic states, 2 runs (114 to 128 atoms): 69 to 96 s each on 16 vCPUs (AMD EPYC, Intel Xeon).", "HSE06-D3(BJ) single point in our DFT code, with a search for lower electronic states, 2 runs (114 to 128 atoms): 17 to 20 s each on one H100.", "ωB97M-V single point in our DFT code, with a search for lower electronic states, 2 runs (114 to 128 atoms): 40 to 49 s each on one H100.", "rev-vdW-DF2 single point of a molecule in our DFT code, with a search for lower electronic states, 3 runs (3 to 17 atoms): 11 to 38 s each on 8 vCPUs (AMD EPYC, AMD EPYC 9755, Intel Xeon).", "RPBE single point of a molecule in our DFT code, with a search for lower electronic states, 3 runs (3 to 17 atoms): 6 to 37 s each on 8 vCPUs (AMD EPYC, Intel Xeon).", "HSE06-D3(BJ) single point of a molecule in our DFT code, with a search for lower electronic states, 3 runs (3 to 17 atoms): 12 to 32 s each on 8 vCPUs (AMD EPYC).", "ωB97M-V single point of a molecule in our DFT code, with a search for lower electronic states, 3 runs (3 to 17 atoms): 34 to 292 s each on 8 vCPUs (AMD EPYC, Intel Xeon).", "rev-vdW-DF2 single points on 4 structures in our DFT code, with a search for lower electronic states (134 atoms): 427 s on 16 vCPUs (Intel Xeon 6975P-C).", "RPBE single points on 4 structures in our DFT code, with a search for lower electronic states (134 atoms): 268 s on 16 vCPUs (Intel Xeon).", "HSE06-D3(BJ) single points on 4 structures in our DFT code, with a search for lower electronic states (134 atoms): 67 s on one H100.", "a run of our DFT code that needed more memory (134 atoms): 2,145 s on 16 vCPUs (Intel Xeon 6975P-C).", "ωB97M-V single points on 4 structures in our DFT code, with a search for lower electronic states (134 atoms): 193 s on one H100.", "r²SCAN+rVV10 force constants by finite differences in our DFT code, 5 runs (114 to 134 atoms): 384 to 3,370 s each on 16 vCPUs (AMD EPYC, AMD EPYC 9755, Intel Xeon, Intel Xeon 6975P-C).", "r²SCAN+rVV10 force constants by finite differences in our DFT code, 3 runs (3 to 17 atoms): 35 to 897 s each on 8 vCPUs (AMD EPYC, Intel Xeon)."]}